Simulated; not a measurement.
{"formula": "Ti5Ru3", "space_group": "P4/mmm", "property": "Bader charges", "method": {"name": "r²SCAN, with Bader's analysis of an all-electron density by linearised augmented plane waves (LAPW), on the structure that was relaxed by PAW", "program": "The DFT code, after a first analysis in the DFT code", "known_error": "LAPW is used since a first analysis by PAW showed a very flat density between the atoms. There a small change of the density can create, remove or multiply the electrons outside the atoms, and the DFT code warns that even a small error or strain can change an atom's charge by over 1 e. We give no figure for LAPW's own error, and these values are for one functional, one volume and one k-mesh, and for its default basis. A larger basis can still change or remove a faint maximum."}, "notes": ["Sites are numbered by element in the order of the structure's list, and are given only where an element's atoms differ by 0.05 e or more.", "A Bader charge is not an oxidation state: in a salt it's usually smaller, and in an alloy it also counts how the atoms share the space.", "Our own script averages the atoms' charges, and gives any maximum of the density on a bond between two like atoms of a non-metal or metalloid to those atoms.", "Electrons between the atoms, as in an electride, count as an atom's unless the density has a maximum there."], "structure": {"cell": {"a": 3.073, "c": 12.664}, "sites": [["Ti", "1a", 0, 0, 0], ["Ti", "2g", 0, 0, 0.2394], ["Ti", "2h", 0.5, 0.5, 0.381], ["Ru", "1b", 0, 0, 0.5], ["Ru", "2h", 0.5, 0.5, 0.1215]], "relaxed_in": "r²SCAN", "starting_structure": "a calculated one from the Alexandria database"}, "values": {"mean_charges_e": {"Ti": 1.01, "Ru": -1.64}, "charges_of_unlike_sites_e": {"Ti1": 1.42, "Ti2": 0.91, "Ti3": 0.92, "Ru1": -1.73, "Ru2": -1.59}, "mean_basin_volumes_Å3": {"Ti": 11.3, "Ru": 20.8}, "electrons_outside_the_atoms_per_formula_unit": 0.16}, "ground_state": {"method": "r²SCAN", "program": "dft", "energy_above_hull_meV_per_atom": 8, "magnetic_order": "none"}, "notes_on_the_results": {"notes": ["The density has maxima away from the nuclei, whose 0.16 electrons per formula unit belong to no atom.", "Those maxima are faint: on the way to a nearby nucleus the density falls by at most 0.091%. The charges of a formula unit's atoms add up to the electrons outside the atoms, and so depend on them too.", "A run by PAW on the same build, with a cutoff of 700 eV, has 0.15 electrons per formula unit outside the atoms, and the same charges within 0.01 e."]}, "run_times": {"this_property": ["r²SCAN single point with Bader charges (8 atoms, 768 k-points): 29 s on 4 vCPUs (AMD EPYC).", "r²SCAN all-electron LAPW single point with Bader charges (8 atoms, 768 k-points): 1.9 min on 4 vCPUs (Intel Xeon).", "r²SCAN single point with Bader charges (8 atoms, 768 k-points, 700 eV cutoff): 1.7 min on 4 vCPUs (Intel Xeon).", "Together these used 16 vCPU-minutes."]}}